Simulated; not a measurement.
{"material": "amorphous Sn₆₅In₂₈Ga₇ oxide", "nominal_atomic_percent": {"Ga": 2.48, "In": 9.91, "O": 64.6, "Sn": 23.01}, "how_its_cells_were_made": "The learned potential PET-MAD-S 1.6 cooled 6 melts of about 100 atoms (starting temperature 3300 to 4000 K) at 73 to 240 K/ps, with its pressure corrected to DFT's, to 45% of their starting temperature, and then to 300 K in a few ps. VASP, in r²SCAN+rVV10 without spin, then relaxed each glass's atoms and volume at 0 K. Springs kept the hot anions from pairing. So fast a quench leaves more disorder than a real glass has, and the composition may really crystallise or unmix.", "cell": "Number 6 of 6. One cell's values scatter about the glass's.", "atoms_in_the_cell": {"Ga": 3, "In": 9, "O": 64, "Sn": 23}, "structure": {"method": "A learned potential's quench, last relaxed in r²SCAN+rVV10 by our DFT code.", "cubic_cell_side_angstrom": 10.753, "positions_angstrom": {"Ga": [[10.39, 9.8, 2.03], [3.1, 1.01, 7.25], [3.25, 9.33, 5.84]], "In": [[10.34, 5.3, 8.03], [8.68, 8.54, 5.05], [4.93, 2.41, 3.23], [2.69, 8.91, 2.73], [10.39, 2.38, 10.13], [6.23, 0.7, 5.51], [9.82, 5.26, 2.92], [5.98, 9.75, 2.87], [5.35, 9.85, 8.41]], "O": [[2.4, 2.88, 3.43], [3.04, 5.6, 1.3], [7.73, 3.61, 6.54], [1.23, 2.9, 0.77], [10.54, 4.09, 6.2], [9.96, 9.65, 6.45], [10.0, 6.94, 4.48], [4.79, 4.48, 3.32], [5.89, 5.25, 0.66], [4.43, 10.59, 6.61], [3.22, 8.99, 8.81], [2.06, 10.58, 0.8], [2.64, 2.65, 6.73], [3.01, 6.84, 3.84], [3.68, 3.6, 10.26], [9.1, 1.55, 7.29], [9.81, 3.2, 3.56], [8.22, 5.66, 1.59], [5.45, 5.45, 5.86], [10.42, 0.91, 1.83], [4.46, 8.92, 1.54], [9.3, 8.93, 0.83], [1.92, 10.49, 6.6], [5.43, 3.33, 8.04], [8.82, 0.84, 9.83], [9.89, 9.8, 3.79], [9.06, 3.13, 0.87], [1.89, 0.05, 3.46], [8.71, 6.48, 7.21], [8.01, 1.49, 4.43], [5.83, 0.05, 10.25], [6.6, 0.74, 7.61], [2.82, 4.75, 5.32], [5.04, 0.52, 3.75], [6.97, 7.3, 5.24], [6.9, 5.48, 9.08], [0.28, 1.63, 5.28], [0.73, 4.03, 9.22], [5.14, 2.55, 5.36], [7.94, 4.96, 4.14], [9.29, 6.48, 9.76], [3.65, 7.63, 6.46], [6.81, 3.01, 2.35], [8.88, 3.69, 9.03], [1.12, 6.59, 7.09], [7.06, 9.72, 4.63], [1.55, 6.6, 9.78], [1.62, 8.69, 4.84], [6.06, 8.03, 7.84], [0.19, 5.69, 1.08], [8.29, 9.3, 8.87], [0.89, 8.39, 1.77], [4.31, 8.97, 4.3], [6.54, 2.84, 10.18], [7.53, 0.16, 1.8], [4.32, 6.72, 9.85], [0.96, 5.09, 3.86], [0.65, 0.88, 8.89], [0.3, 9.06, 9.43], [6.79, 8.15, 10.71], [3.91, 1.71, 1.48], [5.78, 6.93, 2.83], [3.48, 0.87, 9.08], [3.6, 5.2, 7.98]], "Sn": [[1.16, 6.75, 5.1], [9.21, 2.62, 5.52], [7.41, 2.43, 8.27], [1.78, 4.73, 0.01], [10.73, 7.51, 0.09], [9.75, 10.56, 8.24], [7.63, 7.38, 8.83], [6.6, 5.02, 2.65], [7.46, 5.52, 5.97], [7.76, 10.07, 10.74], [4.28, 3.92, 6.48], [8.58, 1.92, 2.47], [7.99, 4.57, 10.65], [4.74, 1.82, 10.44], [1.92, 10.25, 9.65], [5.01, 4.82, 9.44], [1.39, 3.31, 5.22], [4.96, 7.15, 4.86], [2.88, 4.96, 3.14], [1.84, 1.45, 1.98], [0.55, 10.42, 5.06], [5.2, 7.22, 0.82], [2.87, 7.04, 8.28]]}}, "density": {"method": "The volume that VASP's r²SCAN+rVV10 gave after the learned potential's quench.", "known_error": "It was 4% from the measured density (root mean square) in 45 oxide glasses and dense films.", "g_per_cm3": 6.67}, "thermal_conductivity": {"method": "Calculated by the harmonic theory of Allen and Feldman, in r²SCAN+rVV10 without spin, by our plane-wave PAW DFT code. That relaxed the cell's atoms again at its volume, to 0.003 eV/Å, and found its force constants by perturbation theory, at 500 eV and Γ. They were interpolated to 4×4×4 wavevectors, with the long-ranged forces of the Born charges. A mode's diffusivity sums its couplings to the others by the heat flux, and we gave that sum's delta function a Gaussian's standard deviation of 1.1 meV, which is four spacings of the lower half of the modes. The modes have Bose–Einstein statistics, and the structure is frozen at every temperature. Anharmonicity, the long free paths of sound waves, any electrons' heat and a film's interfaces are left out.", "known_error": "It usually reads low, and it failed its check on films. For about 55 bulk oxide glasses at room temperature, it gave a median 0.8 of the measured value, and 0.65 to 1.1 for eight in ten. About a quarter of those were measured as diffusivities, which we multiplied by our own heat capacities. For 19 oxide and nitride films the median was 0.8 too, but that range was 0.5 to 1.6, and it predicted the changes between one laboratory's films no better than assuming none. In–Zn and In–Ga–Zn oxides read 0.45 to 0.75, and no oxide of Hf or Zr could be checked. Other temperatures are nearly unchecked, and the cold values can be much lower still, as Si₃N₄'s was at 100 K.", "at_300_k_w_per_m_k": 0.829, "along_x_y_and_z_at_300_k_w_per_m_k": [0.835, 0.833, 0.82], "by_temperature_w_per_m_k": {"100 K": 0.44, "150 K": 0.592, "200 K": 0.7, "250 K": 0.776, "300 K": 0.829, "400 K": 0.895, "500 K": 0.931, "600 K": 0.953}}, "dielectric_response": {"method": "Perturbation theory in r²SCAN+rVV10 by our DFT code, on a shifted 2×2×2 mesh, with the ions' part from the harmonic modes at Γ. One soft mode can dominate that part in a cell.", "known_error": "These weren't themselves checked against measurements. In 356 oxide cells both constants were a median 2% above those of a method in VASP, whose static constant erred by about 25% against measured oxides. That one was 1.6 to 1.8 times too high for five of nine films with much La or Zr, and only 0.4 to 0.6 of the four highest measured constants, those of Nb₂O₅, SrTa₂O₆, LaLuO₃ and a bismuth borate.", "electronic_dielectric_constant": 4.39, "static_dielectric_constant": 20.0, "mean_born_charges_e": {"Ga": 2.92, "In": 3.41, "O": -2.1, "Sn": 4.14}}, "notes_on_the_results": {"remarks": ["1 of the 6 melts showed Bragg peaks at first, and ended amorphous only when cooled again, faster."]}, "run_times": ["r²SCAN+rVV10 relaxation, perturbation theory with a field and Allen–Feldman sums in our DFT code (99 atoms): 729 s on 16 vCPUs (AMD EPYC)."]}